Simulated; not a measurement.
{"formula": "Ba2AgSn7", "space_group": "P-4m2", "property": "orbital make-up of the electronic states", "method": {"name": "r²SCAN, with Löwdin's projections of the states", "program": "our DFT code", "known_error": "In our tests on 61 crystals, our DFT code and VASP agreed within 0.05 eV on a centre and 1 point on a share nine times in ten, but another choice of orbitals often changes a share by 10 to 60% of itself, and typically moves a centre by 0.1 eV, or by 0.3 for an early metal's d and 0.7 for a metal's p."}, "notes": ["Our DFT code projects the states on free atoms' orbitals, made orthogonal by Löwdin's method, and our own script averages over energy, so counts and shares are approximate.", "A shell's centre is the mean energy of the middle 80% of its filled states, over all its element's atoms, and its marks are the means around their 10% and 90% points. Its count includes its share of the bonds, so a formally empty shell has one too.", "Energies are from the Fermi level, and states are counted down to −12 eV, or −17 for Ba 5p, Sn 5s and Sn 5p. A shell may have gaps between its marks, so its centre is a mean and needn't be a level. Weight in a distant band can pull a mark far out, and the centre too.", "Densities of states are of both spins, and are converged to about 5%, except beside narrow peaks and in dips. Those at the Fermi level are averaged over about 0.1 eV, so beside a steep edge they take in its tail.", "The rest of the states lies in shells that aren't named, such as most elements' outer s, or in no orbital, as between the atoms. Most metals' empty p shells aren't projected on, so their neighbours' counts and shares take in part of that weight.", "The empty d shell of Ba is projected on for the shares, and not for the counts.", "The d shell of Ba is wide enough to take in part of the neighbours' states, so its weight at the Fermi level can be too high.", "These states are calculated without spin–orbit coupling, which would split Ba 5p and Sn 5p.", "The remaining notes are on the crystal's structure and ground state.", "r²SCAN puts grey tin, the reference for Sn, about 0.1 eV per atom too far below white tin, the metal (against the real difference in Mehl et al., arXiv:2010.07168). So a metal's formation energy can be about 0.1 eV too high for each Sn atom, as our fit to measured intermetallics also finds, with a wide scatter. That changes its energy above the hull only where elemental Sn is a competing phase."], "caution": "The crystal's structure or ground state is in some doubt; see the notes after the results.", "values": {"filled_shells": {"Ba 5p": {"electrons_per_atom": 6.0, "centre_eV": -14.54, "lower_mark_eV": -14.6, "upper_mark_eV": -14.5}, "Ag 4d": {"electrons_per_atom": 9.9, "centre_eV": -4.71, "lower_mark_eV": -5.0, "upper_mark_eV": -4.1}, "Sn 5s": {"electrons_per_atom": 1.5, "centre_eV": -7.39, "lower_mark_eV": -10.0, "upper_mark_eV": -2.5}, "Sn 5p": {"electrons_per_atom": 2.9, "centre_eV": -3.02, "lower_mark_eV": -7.7, "upper_mark_eV": -0.6}}, "states_at_the_fermi_level_per_eV_per_atom": 0.37, "mean_states_per_eV_per_atom_in_ranges_from_the_fermi_level": {"−1.5 to 0 eV": 0.45, "−0.3 to 0 eV": 0.39, "0 to 0.3 eV": 0.39, "0 to 1.5 eV": 0.5}, "shares_at_the_fermi_level_percent": {"Sn 5p": 64, "Sn 5s": 15, "Ba 5d": 13, "Ag 4d": 1, "the rest": 7}, "states_at_the_fermi_level_per_eV_per_atom_of_its_element": {"Ba 5d": 0.24, "Ag 4d": 0.055, "Sn 5s": 0.077, "Sn 5p": 0.34}}, "structure": {"cell": {"a": 5.43, "c": 10.64}, "sites": [["Ba", "2g", 0, 0.5, 0.2407], ["Ag", "1a", 0, 0, 0], ["Sn", "1b", 0.5, 0.5, 0], ["Sn", "1c", 0.5, 0.5, 0.5], ["Sn", "1d", 0, 0, 0.5], ["Sn", "2g", 0, 0.5, 0.6142], ["Sn", "2g", 0, 0.5, 0.8849]], "relaxed_in": "r²SCAN", "starting_structure": "a calculated one from the Alexandria database"}, "ground_state": {"method": "r²SCAN", "program": "our DFT code", "energy_above_hull_meV_per_atom": 101, "magnetic_order": "none"}, "notes_on_the_results": {"notes": ["Within 1.5 eV of the Fermi level the density of states, per eV and atom and averaged over about 0.1 eV, is highest (0.71) at the upper end of that range. Within 1.5 eV of the Fermi level it is lowest (0.34) at the lower end of that range.", "The remaining notes are on the crystal's structure and ground state.", "The crystal's relaxation moved far from the starting structure."]}, "run_times": {"this_property": ["Our DFT code, r²SCAN single point with density of states, 2 runs (10 atoms, 196 k-points, 1,008-point k-mesh for the density of states): 30 to 36 s each on 16 vCPUs (AMD EPYC).", "Of these, the runs added for the analysis of the shells (methods run: r²SCAN) used 9.6 vCPU-minutes.", "Of these, the runs added for the analysis of the Fermi level (methods run: r²SCAN) used 8.0 vCPU-minutes.", "A calculation may also rest on runs that weren't added for it."]}}